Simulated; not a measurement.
{"formula": "Y5PdGa2", "space_group": "Pbam", "property": "electric field gradients and quadrupole couplings", "method": {"name": "r²SCAN", "program": "our DFT code", "known_error": "In our tests on 74 crystals, 83 quadrupole couplings of various elements lay typically 10% from the measured ones, and within 25% four times in five, though small ones can be far off."}, "notes": ["The gradients are for atoms at rest. Vzz is the tensor's principal value of largest size. A coupling is the size of eQVzz/h, for the isotope's tabulated quadrupole moment Q (Stone, IAEA, INDC(NDS)-0833, 2021). A site's number counts its element's sites in the structure's order.", "The gradient at Pd is what is left of large parts that cancel. In our repeats of gradients over 0.3 × 10²¹ V/m² that passed our other checks, our DFT code's and VASP's sizes differed by over a quarter at 3 of 36 sites of Pd and 12 of 55 of Pt."], "caution": "Some of these results are doubtful; see the notes after them.", "structure": {"cell": {"a": 7.281, "b": 12.303, "c": 4.584}, "sites": [["Y", "2a", 0, 0, 0], ["Y", "4g", 0.1514, 0.2854, 0], ["Y", "4h", 0.1845, 0.5847, 0.5], ["Pd", "2c", 0, 0.5, 0], ["Ga", "4h", 0.0765, 0.8345, 0.5]], "relaxed_in": "r²SCAN", "starting_structure": "a guess, made by putting other elements into a known structure and scaling its cell"}, "values": {"sites": {"Y1": {"Vzz_1e21_V_per_m2": 8.56, "asymmetry": 0.74}, "Y2": {"Vzz_1e21_V_per_m2": -3.85, "asymmetry": 0.58}, "Y3": {"Vzz_1e21_V_per_m2": 4.5, "asymmetry": 0.15}, "Pd": {"Vzz_1e21_V_per_m2": -9.64, "asymmetry": 0.88, "isotope": "105Pd", "quadrupole_coupling_size_MHz": 154, "highest_NQR_line_MHz": 41.5}, "Ga": {"Vzz_1e21_V_per_m2": 6.19, "asymmetry": 0.17, "Vzz_axis": "at 54° to its shortest bond (to Y)", "isotope": "69Ga", "quadrupole_coupling_size_MHz": 25.6, "highest_NQR_line_MHz": 12.9}}}, "ground_state": {"method": "r²SCAN", "program": "our DFT code", "energy_above_hull_meV_per_atom": 50, "magnetic_order": "none"}, "notes_on_the_results": {"notes": ["By Löwdin's projections, Ga's p orbital along the axis of Vzz holds 0.86 electrons, and the two across it 0.96 each on average. These counts move charge from anions to cations, so they compare only between sites with like neighbours, and to about 0.03 electron. In our tests an imbalance of under 0.2 electron followed the gradient poorly.", "At Y1, Y2, Y3 and Pd, a coarser mesh of k-points may change the gradient by up to a quarter, or by 0.04 × 10²¹ V/m² where it is small.", "Where the asymmetry is near 1, Vzz's sign and axis say little."]}, "run_times": {"this_property": ["Our DFT code, r²SCAN single point with electric field gradients, 2 runs (16 atoms): 9 s (210 k-points) and 18 s (462 k-points) on 16 vCPUs (AMD EPYC).", "Our DFT code, r²SCAN single point (16 atoms, 210 k-points): 25 s on 16 vCPUs (Intel Xeon).", "Together these used 14 vCPU-minutes."]}}